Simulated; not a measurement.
{"formula": "Mn2I3Cl", "space_group": "C2/m", "property": "Bader charges", "method": {"name": "r²SCAN+U+rVV10 (U = 1.7 eV on Mn), with Bader's analysis of the density", "program": "our DFT code", "known_error": "In our tests on over 100 crystals, our DFT code's and VASP's mean charges of an element differed by 0.01 e in the median, and by about 0.3 e at most, in perchlorates, where our DFT code's match a calculation with all the electrons."}, "notes": ["A Bader charge is not an oxidation state: in a salt it's usually smaller, and in an alloy it also counts how the atoms share the space.", "Our own script averages the atoms' charges, and gives any maximum of the density on a bond between two like atoms of a non-metal or metalloid to those atoms.", "The values leave out spin–orbit coupling.", "The remaining notes are on the crystal's structure and ground state.", "In our tests on five chlorides and bromides, the gap in r²SCAN with a U was up to 1.5 eV too narrow.", "r²SCAN+U+rVV10 can choose the wrong magnetic order, or give one to a crystal that really has none."], "structure": {"cell": {"a": 17.825, "b": 4.054, "c": 13.805, "beta": 128.85}, "sites": [["Mn", "4i", 0.2446, 0, 0.1232], ["Mn", "4i", 0.2541, 0, 0.6319], ["I", "4i", 0.1192, 0, 0.1871], ["I", "4i", 0.3715, 0, 0.5464], ["I", "4i", 0.3752, 0, 0.0705], ["Cl", "4i", 0.167, 0, 0.7258]], "relaxed_in": "r²SCAN+U+rVV10 (U = 1.7 eV on Mn)", "starting_structure": "a calculated one from the Alexandria database"}, "values": {"mean_charges_e": {"Mn": 1.28, "I": -0.6, "Cl": -0.75}, "mean_basin_volumes_Å3": {"Mn": 13.0, "I": 44.1, "Cl": 31.3}}, "ground_state": {"method": "r²SCAN+U+rVV10", "program": "our DFT code", "energy_above_hull_meV_per_atom": 21, "magnetic_order": "antiferromagnetic"}, "notes_on_the_results": {"notes": ["The basins leave out 2% of the cell, where the density is under 0.001 electrons per bohr³."]}, "run_times": {"this_property": ["Our DFT code, r²SCAN+U+rVV10 single point with Bader charges (12 atoms, 120 k-points, spin-polarised): 65 s on 16 vCPUs (AMD EPYC)."]}}